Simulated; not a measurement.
{"formula": "Sr4Au9Al13", "space_group": "P-6m2", "property": "relaxed structure and formation energy", "method": {"name": "r²SCAN", "program": "our DFT code", "known_error": "On alloys and other crystals with few anions or none in our tests, it missed measured formation enthalpies by 0.05 eV per atom and volumes by 1.5% on average. Its competing phases and elements may have used any of our builds. Put on one zero, their energies agreed within 0.13 meV per atom in nine of ten, but about one magnetic run in fifty ended in another state."}, "notes": ["A learned potential took the relaxation's first steps, and DFT finished it. No distortion of lower symmetry was looked for, except any that an order of spins or orbitals brings, so the crystal may be unstable against one.", "The values with spin–orbit coupling rest on a further run, with no atom moved. All the others leave it out. In our tests on six compounds, our DFT code and VASP differed by 0.01 eV per atom on average in the coupling's effect on the formation energy.", "The hull is built from a list of measured and predicted phases of these elements, in the same method. Most of those were relaxed by a learned potential and then loosely by DFT, which in a few left the potential's cell as it was.", "In our tests the cohesive energies of 22 transition metals missed by 0.4 eV per atom on average, and a compound carries its elements' errors in proportion.", "The states at the Fermi level are averaged over about 0.1 eV.", "A label such as Sr1 counts that element's sites, in the structure's order.", "The formation energy is relative to fcc Sr (ferromagnetic in r²SCAN, unlike the real metal; the moments lower that metal by about 8 meV per Sr atom), fcc Au and fcc Al.", "Our list of phases has no other structure of this formula, so none was compared."], "structure": {"cell": {"a": 11.806, "c": 4.284}, "sites": [["Sr", "1a", 0, 0, 0], ["Sr", "3k", 0.4623, 0.5377, 0.5], ["Au", "3j", 0.2081, 0.7919, 0], ["Au", "3j", 0.5818, 0.4182, 0], ["Au", "3k", 0.874, 0.126, 0.5], ["Al", "1c", "1/3", "2/3", 0], ["Al", "3k", 0.134, 0.866, 0.5], ["Al", "3k", 0.7479, 0.2521, 0.5], ["Al", "6l", 0.3223, 0.0438, 0]], "relaxed_in": "r²SCAN", "before_relaxation": {"source": "a guess, made by putting other elements into another crystal's structure, and relaxing or resizing it with learned potentials", "space_group": "P-6m2", "cell": {"a": 11.794, "c": 4.299}, "sites": [["Sr", "1a", 0, 0, 0], ["Sr", "3k", 0.4626, 0.5374, 0.5], ["Au", "3j", 0.2066, 0.7934, 0], ["Au", "3j", 0.5831, 0.4169, 0], ["Au", "3k", 0.8738, 0.1262, 0.5], ["Al", "1c", "1/3", "2/3", 0], ["Al", "3k", 0.1337, 0.8663, 0.5], ["Al", "3k", 0.7476, 0.2524, 0.5], ["Al", "6l", 0.3239, 0.0444, 0]]}}, "values": {"formation_energy_eV_per_atom": -0.638, "energy_above_hull_meV_per_atom": 0, "cohesive_energy_eV_per_atom": 3.89, "band_gap_eV": 0.0, "states_at_fermi_level_per_eV_per_atom": 0.34, "unenhanced_sommerfeld_coefficient_mJ_per_K2_per_mol_of_atoms": 0.79, "density_g_per_cm3": 7.94, "volume_Å3_per_atom": 19.89, "magnetic_order": "none", "formation_energy_with_spin_orbit_eV_per_atom": -0.671, "band_gap_with_spin_orbit_eV": 0.0, "states_at_fermi_level_with_spin_orbit_per_eV_per_atom": 0.34, "dimensions_of_bonding": 3, "is_polar": false, "nearest_neighbours_Å": {"Au–Al": 2.56, "Sr–Au": 3.25}, "neighbours": {"Sr1": "6 Au at 3.35 Å and 12 Al (6 at 3.48 and 6 at 3.57 Å)", "Sr2": "6 Au (2 at 3.25 and 4 at 3.37 Å) and 10 Al at 3.40 to 3.64 Å", "Au1": "5 Al (1 at 2.56, 2 at 2.58 and 2 at 2.62 Å) and 4 Sr at 3.37 Å", "Au2": "6 Al (2 at 2.66 and 4 at 2.73 Å), 2 Au at 3.01 Å and 2 Sr at 3.25 Å", "Au3": "7 Al (1 at 2.58, 4 at 2.65 and 2 at 2.66 Å) and 2 Sr at 3.35 Å", "Al1": "3 Au at 2.56 Å and 6 Sr at 3.40 Å", "Al2": "4 Au (2 at 2.62 and 2 at 2.66 Å), 4 Al at 3.04 Å and 4 Sr (2 at 3.48 and 2 at 3.58 Å) [distorted cuboctahedron]", "Al3": "5 Au (1 at 2.58 and 4 at 2.73 Å), 6 Al (2 at 2.88 and 4 at 3.16 Å) and 2 Sr at 3.64 Å", "Al4": "4 Au (1 at 2.58, 2 at 2.65 and 1 at 2.66 Å), 5 Al (1 at 2.77, 2 at 3.04 and 2 at 3.16 Å) and 3 Sr (2 at 3.41 and 1 at 3.57 Å)"}, "lowest_mixture_of_other_formulas": [{"formula": "SrAu3Al4", "space_group": "P4/mmm", "share_of_atoms": 0.615, "formation_energy_eV_per_atom": -0.62, "structure_is_from": "Alexandria"}, {"formula": "SrAuAl3", "space_group": "I4mm", "share_of_atoms": 0.192, "formation_energy_eV_per_atom": -0.539, "structure_is_by_analogy": true}, {"formula": "SrAu2Al2", "space_group": "I4/mmm", "share_of_atoms": 0.192, "formation_energy_eV_per_atom": -0.701, "structure_is_from": "OQMD"}], "energy_above_that_mixture_meV_per_atom": -18}, "notes_on_the_results": {"notes": ["The relaxed crystal is itself among the listed phases, one built by analogy with a form of Sr₄Au₉In₁₃.", "No lower state came from starting with parallel spins."]}, "run_times": {"relaxation_and_ground_state": ["The learned potential PET-MAD, first guess at the structure, which DFT may not use (26 atoms): 10 s on 4 vCPUs (Intel Xeon).", "Our DFT code, r²SCAN single point, 2 runs (26 atoms): 36 s (72 k-points, light settings) and 56 s (24 k-points, spin-polarised) on 4 vCPUs (Intel Xeon).", "Our DFT code, r²SCAN single point, 3 runs (26 atoms): from 15 s (300 k-points) to 24 s (72 k-points, spin-polarised, light settings) on 16 vCPUs, summing to 55 s.", "Our DFT code, r²SCAN relaxation, 2 runs (26 atoms, 4 steps): 18 s (144 k-points) and 25 s (300 k-points) on 16 vCPUs (AMD EPYC).", "Our DFT code, r²SCAN single point with band energies (26 atoms, 144 k-points, bands at 68 k-points): 33 s on 16 vCPUs (Intel Xeon).", "Our DFT code, r²SCAN single point with density of states (26 atoms, 63 k-points, 504-point k-mesh for the density of states): 34 s on 16 vCPUs (Intel Xeon).", "Our DFT code, r²SCAN+SOC single point with density of states (26 atoms, 63 k-points, 504-point k-mesh for the density of states): 2.4 min on 16 vCPUs (Intel Xeon).", "Together these used 89 vCPU-minutes."]}}